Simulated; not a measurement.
{"fragment": "EtCp", "formula": "C7H9", "abbreviations": {"EtCp": "ethylcyclopentadienyl, C7H9"}, "face": "RuAl(110)", "about": "Part of a network of reactions for the thermal atomic layer deposition of RuAl on itself. The slab was cut from the crystal at rev-vdW-DF2's lattice (a = 2.993 Å), and is 6.3 Å thick, with its lowest 50% of atoms held and Al and Ru outermost. In rev-vdW-DF2 its surface energy is 42% above that of the lowest face that was tried, (100), at chemical potentials midway between those of the film's equilibria with its two neighbouring solids. In rev-vdW-DF2's tests of this slab with Cl, CO and an adatom, a finer k-mesh than the energies' moved an energy of adsorption by up to 0.007 eV (0.4%), a wider cell (where the site was the same) by 0.01 eV (0.6%), and more held layers by 0.05 eV (2.7%), where the percentages are of those energies' mean size. The clean slab has no moment in rev-vdW-DF2, but r²SCAN+rVV10 has a magnetic state that is 1 meV an atom lower, which isn't used.", "method": "Plane-wave PAW DFT. rev-vdW-DF2 made the structures and vibrations, from starts that learned potentials proposed, and r²SCAN+rVV10, optB88-vdW and RPBE are single points on those structures. optB88-vdW is close kin to rev-vdW-DF2, so their agreement shows little, and RPBE has no dispersion, so it binds large fragments too weakly. A star marks what is adsorbed. Each fragment is alone in its cell on a clean face, where a film that grows is crowded and rough. Energies are electronic, with no zero-point energy unless they say so. The slab is Al32Ru32, with its lowest 32 atoms held, in a cell of 1.01 nm² by 25 Å, with a dipole correction. Its k-mesh is 2×2 shifted for structures and 3×3 for energies, which are extrapolated from a Gaussian smearing of 0.2 eV. Each energy had a search for lower electronic states. rev-vdW-DF2's also tested for a magnet, and the other methods have spin only where it found one. Free molecules and solids were relaxed in rev-vdW-DF2 too, in cells and meshes of their own, and each method has one cutoff for them and the slab. Atoms count as bonded within 1.22 times the sum of their covalent radii plus 0.1 Å, and hollows of different stacking aren't told apart. Wavenumbers are with the slab held still, so by the reduced mass the stretch of a bond to one of its atoms is too low, by up to about half where that atom is much the lighter.", "search": "The learned potential PET-MAD relaxed 112 starts, which were made by docking it at random sites. It then tried 96 changes to the lowest. Another learned potential relaxed 144 more starts. DFT relaxed 5 of the proposed structures.", "known_errors": ["Against 9 binding energies of H, O and small molecules on Ru, Rh and Ir, derived from measurements, the mean absolute error was 0.33 eV (29% of the mean size) in rev-vdW-DF2, 0.49 (43%) in r²SCAN+rVV10, 0.33 (29%) in optB88-vdW and 0.29 (25%) in RPBE. In rev-vdW-DF2, all of them were too strong. RPBE's error is mostly that of NH₃ and two alkanes, which it binds too weakly or not at all. In rev-vdW-DF2, 7 differences between them of over 0.2 eV (0.61 on average) were 25% off, and 100% had the right sign. So rev-vdW-DF2 missed our pass mark (0.2 eV and 25%, with differences under 50% off and 85% right in sign). Trends between faces are barely tested. No measured case had a halogen, a precursor or a large ligand, or was on Mo or a compound.", "A random 75 early fragments were searched again, about three times as hard and from another seed. In rev-vdW-DF2 that found a state over 0.1 eV lower (3% of a mean formation energy) in 6 of them, by at most 0.8 eV. The larger ones among them had had about 50 to 65 starts on PET-MAD, where later ones have 112."], "first_starts_that_became_something_else_on_PET-MAD": {"cyclo[C(CH2CH3)CHCCHCH]* + H*": 4, "cyclo[C(CH2CH3)CCHCHCH]* + H*": 3, "cyclo[C(CHCH3)CHCHCHCH]* + H*": 2}, "formation_energy_eV": {"reaction": "7 CH4(g) → (EtCp)* + 9.5 H2(g)", "rev-vdW-DF2": 5.19, "r²SCAN+rVV10": 5.86, "optB88-vdW": 5.33, "RPBE": 7.65, "range": "2.46 eV, 41% of their mean size (0.67 eV without RPBE)", "signs": "agree"}, "in_rev-vdW-DF2": {"bonded": "C to 1 Ru (×3); C to 1 Al and 1 Ru (×2)", "bonds_to_the_slab_Å": {"C8–Ru(s)": [2.12], "C9–Ru(s)": [2.34], "C9–Al(s)": [2.41], "C11–Ru(s)": [2.17], "C13–Ru(s)": [2.25], "C15–Ru(s)": [2.29], "C15–Al(s)": [2.51]}, "own_bonds_Å": {"C1–C5": 1.52, "C5–C8": 1.51, "C8–C9": 1.45, "C9–C11": 1.5, "C11–C13": 1.44, "C8–C15": 1.45, "C13–C15": 1.51}, "bader_charge_e": -0.74, "bader_charges_e": {"C1": 0.03, "C5": 0.07, "C8": -0.08, "C9": -0.3, "C11": -0.14, "C13": -0.2, "C15": -0.25}, "work_function_eV": {"clean": 4.91, "with_it": 3.98}, "d_band_centre_of_the_bonded_atoms_when_clean_eV": -0.83, "largest_move_of_a_slab_atom_Å": 0.25, "wavenumbers_cm-1": "78 84 112 138 176 241 283 325 345 365 414 531 553 650 726 742 775 814 826 878 884 916 935 969 1009 1018 1037 1124 1183 1233 1241 1265 1287 1311 1336 1359 1388 1415 1425 2654 2886 2939 2966 3006 3013 3032 3059 3072", "poses_and_their_eV_above_it_on_the_structures_mesh": [["C to 1 Ru (×3); C to 1 Al and 1 Ru (×2)", 0.0], ["C to 1 Ru (×3); C to 1 Al and 1 Ru (×2)", 0.02], ["C to 1 Al and 1 Ru (×2); C to 1 Ru (×3)", 0.08]], "structure_Å": "C1 0.00 0.00 3.03; H2 -0.54 -0.52 3.83; H3 -0.55 -0.29 2.08; H4 1.01 -0.42 2.96; C5 -0.01 1.50 3.23; H6 0.31 1.72 4.27; H7 -1.05 1.88 3.16; C8 0.86 2.35 2.33; C9 0.56 3.74 2.04; H10 -0.40 4.17 2.34; C11 1.82 4.56 2.10; H12 1.85 5.48 2.69; C13 2.91 3.61 2.08; H14 3.84 3.79 2.63; C15 2.28 2.24 2.08; H16 2.86 1.36 2.41; Ru(s) 0.97 2.35 0.21; Al(s) 0.13 4.79 -0.08; Ru(s) 2.76 4.76 0.15; Al(s) 3.59 2.32 -0.05"}, "run_times": ["a search for a fragment's poses with the learned potential PET-MAD (80 atoms): 994 s on 16 vCPUs (Intel Xeon).", "relaxations with a learned potential, and not DFT (80 atoms): 12 s on one shared H100.", "rev-vdW-DF2 relaxation of a slab, 6 runs (64 to 80 atoms): 22 to 461 s each on 16 vCPUs (AMD EPYC, Intel Xeon).", "rev-vdW-DF2 single point on a slab, with a search for lower electronic states, 3 runs (64 to 80 atoms): 15 to 615 s each on 16 vCPUs (AMD EPYC, Intel Xeon).", "r²SCAN+rVV10 single point on a slab, with a search for lower electronic states, 2 runs (64 to 80 atoms): 137 to 202 s each on 16 vCPUs (Intel Xeon).", "optB88-vdW single point on a slab, with a search for lower electronic states, 2 runs (64 to 80 atoms): 29 to 169 s each on 16 vCPUs (AMD EPYC, Intel Xeon).", "RPBE single point on a slab, with a search for lower electronic states, 2 runs (64 to 80 atoms): 24 to 92 s each on 16 vCPUs (AMD EPYC, Intel Xeon).", "rev-vdW-DF2 force constants of an adsorbate by finite differences in the DFT code, 3 runs (80 atoms): 342 to 1,383 s each on 16 vCPUs (AMD EPYC, Intel Xeon)."]}